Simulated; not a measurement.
{"formula": "La3In3Al2", "space_group": "Cmcm", "property": "relaxed structure and formation energy", "method": {"name": "r²SCAN", "program": "dft", "known_error": "On alloys and other crystals with few anions or none in our tests, it missed measured formation enthalpies by 0.05 eV per atom and volumes by 1.5% on average. Its competing phases and elements may have used any of our builds. Put on one zero, their energies agreed within 0.13 meV per atom in nine of ten, but about one magnetic run in fifty ended in another state."}, "notes": ["The hull is built from a list of measured and predicted phases of these elements, in the same method. Most of those were relaxed by a learned potential and then loosely by DFT, which in a few left the potential's cell as it was.", "The states at the Fermi level are averaged over about 0.1 eV.", "A label such as La1 counts that element's sites, in the structure's order.", "The formation energy is relative to double hcp La, tetragonal In and fcc Al.", "Our list of phases has no other structure of this formula, so none was compared.", "r²SCAN can give a metal moments that are too large, or that the real one lacks, and can choose the wrong order."], "structure": {"cell": {"a": 4.747, "b": 11.688, "c": 16.032}, "sites": [["La", "4c", 0, 0.1377, 0.25], ["La", "8f", 0, 0.4179, 0.1105], ["In", "4c", 0, 0.8478, 0.25], ["In", "8f", 0, 0.1231, 0.0362], ["Al", "8f", 0, 0.2892, 0.6047]], "relaxed_in": "r²SCAN", "before_relaxation": {"source": "a calculated one from the Alexandria database", "space_group": "Cmcm", "cell": {"a": 4.71, "b": 11.794, "c": 16.011}, "sites": [["La", "4c", 0, 0.1455, 0.25], ["La", "8f", 0, 0.4264, 0.1098], ["In", "4c", 0, 0.8618, 0.25], ["In", "8f", 0, 0.1285, 0.038], ["Al", "8f", 0, 0.281, 0.6076]]}}, "values": {"formation_energy_eV_per_atom": -0.603, "energy_above_hull_meV_per_atom": 26, "cohesive_energy_eV_per_atom": 3.87, "band_gap_eV": 0.0, "states_at_fermi_level_per_eV_per_atom": 0.33, "unenhanced_sommerfeld_coefficient_mJ_per_K2_per_mol_of_atoms": 0.77, "density_g_per_cm3": 6.09, "volume_Å3_per_atom": 27.8, "magnetic_order": "ferromagnetic", "kind_of_order_is_decided_in_this_method": true, "net_moment_μB_per_formula_unit": 1.83, "dimensions_of_bonding": 3, "is_polar": false, "nearest_neighbours_Å": {"In–Al": 2.81, "La–In": 3.36}, "neighbours": {"La1": "5 In (1 at 3.39, 2 at 3.42 and 2 at 3.43 Å), 4 Al at 3.43 Å and 6 La (2 at 3.97 and 4 at 4.15 Å)", "La2": "7 In at 3.36 to 3.65 Å, 4 Al (2 at 3.39, 1 at 3.43 and 1 at 3.76 Å) and 4 La (1 at 3.97, 1 at 4.03 and 2 at 4.15 Å)", "In1": "2 Al at 2.83 Å (111° apart) and 7 La (4 at 3.36, 1 at 3.39 and 2 at 3.42 Å)", "In2": "3 Al (2 at 2.81 and 1 at 2.98 Å), 1 In at 3.10 Å and 6 La at 3.38 to 3.65 Å", "Al": "4 In (2 at 2.81, 1 at 2.83 and 1 at 2.98 Å) and 6 La (2 at 3.39, 3 at 3.43 and 1 at 3.76 Å)"}, "lowest_mixture_of_other_formulas": [{"formula": "La3In5", "space_group": "Cmcm", "share_of_atoms": 0.5, "formation_energy_eV_per_atom": -0.686, "structure_is_by_analogy": true}, {"formula": "LaAl2", "space_group": "Fd-3m", "share_of_atoms": 0.375, "formation_energy_eV_per_atom": -0.541, "structure_is_from": "the Materials Project"}, {"formula": "LaIn", "space_group": "I4/mmm", "share_of_atoms": 0.125, "formation_energy_eV_per_atom": -0.66, "structure_is_from": "our own calculations"}], "energy_above_that_mixture_meV_per_atom": 26}, "notes_on_the_results": {"notes": ["DFT reaches this structure both by itself and after a learned potential has taken the relaxation's first steps. No distortion of lower symmetry was looked for, except any that an order of spins or orbitals brings, so the crystal may be unstable against one."]}, "run_times": {"relaxation_and_ground_state": ["The learned potential PET-MAD, first guess at the structure, which DFT may not use (16 atoms): 12 s on 4 vCPUs (AMD EPYC).", "r²SCAN single point, 3 runs (16 atoms): from 19 s (96 k-points, light settings) to 34 s (24 k-points, spin-polarised) on 4 vCPUs (AMD EPYC), summing to 80 s.", "r²SCAN single point, 15 runs (spin-polarised): from 16 s (16 atoms, 96 k-points, light settings) to 54 s (16 atoms, 288 k-points) on 16 vCPUs (AMD EPYC), summing to 7.7 min.", "r²SCAN relaxation, 3 runs (16 atoms, spin-polarised): from 17 s (40 k-points, 5 steps) to 58 s (96 k-points, 5 steps) on 16 vCPUs (AMD EPYC), summing to 2.1 min.", "r²SCAN single point with band energies (16 atoms, 288 k-points, bands at 112 k-points, spin-polarised): 64 s on 16 vCPUs (AMD EPYC).", "Together these used 3.0 vCPU-hours."]}}